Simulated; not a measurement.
{"formula": "Li2PuI6", "space_group": "P-31m", "property": "one free layer's structure and bands, and the energy to peel it off the crystal", "method": {"name": "r²SCAN+rVV10, with HSE06 for the gap that is marked so", "program": "dft", "known_error": "Layers with moments or a Hubbard U are all but untested against measurement, and in our tests of r²SCAN+rVV10 on others its exfoliation energies lay within the wide scatter of measurements for three crystals and 35% under the one measurement for a fourth, the gaps of 11 monolayers were on average a fifth narrower than tunnelling spectra give on a substrate (which itself narrows them), and the ionisation energies of three dichalcogenides were within 0.15 eV of the usual values on a substrate, so that with the narrow gaps their affinities came out 0.4 to 0.6 eV too large, while wide-gap BN's ionisation energy was 1.5 eV too small. Those tests were all without HSE06."}, "notes": ["The gap is called direct or indirect in the zone of the layer's magnetic cell.", "X lies along the layer's a, and Y along its b.", "The f electrons may fill other orbitals in each run in HSE06 or with spin–orbit coupling, which isn't checked, so those gaps are less sure.", "The layer's other figures leave out spin–orbit coupling.", "The free layer keeps the order of spins that it has within the crystal, and no other was tried.", "The crystal's spins or orbitals distort it. The bulk structure given here averages that out, but the layer keeps it, and its strain and contacts are counted from the distorted crystal.", "The shortest contact between the crystal's layers is I–I.", "The layer was relaxed with about 14 Å of vacuum between its images, keeping its symmetry, and wasn't tested for distortions or unstable vibrations. Its cell is converged to about 0.3% by its stress, with any steps made between relaxations in fixed cells.", "The space group and the ground state are the bulk crystal's, as are the sizes of the errors in the later notes, though their warnings about the method hold for the layer too.", "The remaining notes are on the crystal's structure and ground state.", "A partly filled 5f shell has several states in r²SCAN, and a calculation can end in one that is up to 0.1 eV per atom above the lowest, with another gap and another ranking of the magnetic orders.", "r²SCAN puts the filled 5f levels of plutonium too high and the empty ones too low, so the real gap may be much wider than r²SCAN's, as it was by 1.5 to 2 eV in our tests of three dioxides.", "r²SCAN+rVV10 can choose the wrong magnetic order, or give one to a crystal that really has none."], "caution": "Some of these results are doubtful; see the notes after them.", "structure": {"free_layer": {"layer_group_in_its_standard_setting": "c2/m11", "cell": {"a": 7.416, "b": 12.651, "gamma": 90.0}, "columns": ["element", "x", "y", "height_Å", "moment_within_its_sphere_μB"], "atoms": [["Li", 0.0, 0.1688, 0.0, 0.0], ["Li", 0.0, 0.8312, 0.0, 0.0], ["Li", 0.5, 0.3312, 0.0, 0.0], ["Li", 0.5, 0.6688, 0.0, 0.0], ["Pu", 0.0, 0.5, 0.0, -4.32], ["Pu", 0.5, 0.0, 0.0, 4.32], ["I", 0.329, 0.1658, -1.725, -0.06], ["I", 0.329, 0.8342, -1.725, -0.06], ["I", 0.829, 0.3342, -1.725, 0.06], ["I", 0.829, 0.6658, -1.725, 0.06], ["I", 0.3341, 0.5, -1.689, 0.06], ["I", 0.8341, 0.0, -1.689, -0.06], ["I", 0.1659, 0.0, 1.689, -0.06], ["I", 0.6659, 0.5, 1.689, 0.06], ["I", 0.171, 0.3342, 1.725, 0.06], ["I", 0.171, 0.6658, 1.725, 0.06], ["I", 0.671, 0.1658, 1.725, -0.06], ["I", 0.671, 0.8342, 1.725, -0.06]], "relaxed_in": "r²SCAN+rVV10"}, "bulk_crystal": {"cell": {"a": 7.348, "c": 6.873}, "sites": [["Li", "2c", "1/3", "2/3", 0], ["Pu", "1a", 0, 0, 0], ["I", "6k", 0.3347, 0, 0.2491]], "relaxed_in": "r²SCAN+rVV10", "starting_structure": "a calculated one, made by putting other elements into a structure from the Materials Project or the Crystallography Open Database and relaxing it with the learned potential PET-OMat"}}, "values": {"exfoliation_energy_meV_per_Å2": 12.1, "exfoliation_energy_meV_per_atom": 63, "layer_band_gap_eV": 0.64, "layer_gap_is_direct": false, "layer_least_direct_gap_eV": 0.77, "layer_valence_top_at": "Γ", "layer_conduction_bottom_at": "X", "layer_band_gap_hse06_eV": 1.5, "layer_band_gap_with_spin_orbit_eV": 0.81, "layer_ionisation_energy_eV": 6.73, "layer_electron_affinity_eV": 6.09, "layer_magnetic_order": "antiferromagnetic", "layer_thickness_between_outermost_nuclei_Å": 3.45, "layer_strain_when_freed_percent": {"least": 0.1, "greatest": 0.2}, "layer_spacing_in_the_crystal_Å": 6.87, "shortest_contact_between_layers_Å": 4.22}, "ground_state": {"method": "r²SCAN+rVV10", "program": "dft", "energy_above_hull_meV_per_atom": 4, "magnetic_order": "antiferromagnetic"}, "notes_on_the_results": {"notes": ["Where the edges lie is less sure than the gap, since other valleys may come close.", "In HSE06, by the DFT code, at the same positions and without spin–orbit coupling, the layer's gap is 1.50 eV. The crystal's gap in HSE06 is 1.37 eV.", "In the DFT code's r²SCAN+rVV10, the layer's gap is 0.81 eV with spin–orbit coupling and 0.64 eV without. The gaps alone don't show whether it has inverted the bands. The run with the coupling was started with the spins along the layer's normal.", "The cell given is the layer's magnetic one, with 2 times the area of its chemical cell.", "The layer keeps about the crystal's gap, which suggests that its f electrons fill the same orbitals. If they don't, the exfoliation energy may be far off.", "The remaining notes are on the crystal's structure and ground state.", "The ground state's moments on plutonium are the spins alone, without the orbital moments that spin–orbit coupling brings. The real moments on plutonium, and their order, may be quite different, or they may vanish.", "In its magnetic order, a distortion strains the crystal by up to 1.0% and shifts atoms by up to 0.03 Å, which is averaged out in the structure that is given."]}, "run_times": {"this_property": ["r²SCAN+rVV10 single point, 9 runs (18 atoms, spin-polarised): from 2.3 min (90 k-points) to 5.4 min (15 k-points, cell with vacuum) on 16 vCPUs, summing to 31 min.", "r²SCAN+rVV10 relaxation in a fixed cell, 4 runs (18 atoms, 15 k-points, spin-polarised, cell with vacuum): from 7.4 min to 11 min (both of those: 3 steps) on 16 vCPUs (Intel Xeon), summing to 38 min.", "r²SCAN+rVV10 single point with band energies, 5 runs (18 atoms, spin-polarised, cell with vacuum): from 4.1 min (8 k-points, bands at 14 k-points) to 7.3 min (15 k-points, bands at 63 k-points) on 16 vCPUs (Intel Xeon), summing to 26 min.", "HSE06 single point with band energies, 3 runs (18 atoms, spin-polarised): from 19 min (12 k-points, bands at 4 k-points) to 78 min (4 k-points, bands at 3 k-points, cell with vacuum) on 32 vCPUs (Intel Xeon), summing to 2.6 h.", "HSE06 single point with band energies (18 atoms, 12 k-points, bands at 4 k-points, spin-polarised): 36 min on 16 vCPUs (Intel Xeon).", "PBEsol+U single point, 4 runs (18 atoms, spin-polarised): from 24 s to 4.2 min (both of those: 6 k-points) on 4 vCPUs, summing to 8.2 min.", "PBEsol+U single point (18 atoms, 2 k-points, spin-polarised, cell with vacuum): 2.2 min on 16 vCPUs (AMD EPYC).", "PBEsol+U search for the lowest filling of the orbitals, 2 runs (18 atoms, spin-polarised, light settings): 3.4 min (6 k-points) and 7.6 min (2 k-points, cell with vacuum) on 4 vCPUs.", "r²SCAN+rVV10+SOC single point with band energies, 2 runs (18 atoms, 8 k-points, cell with vacuum): 25 min (bands at 14 k-points) and 44 min (with a search for the band edges over many further k-points) on 16 vCPUs (Intel Xeon).", "Together these used 140 vCPU-hours."]}}